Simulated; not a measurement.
{"formula": "NaNH2", "space_group": "Fddd", "property": "elastic stiffness", "method": {"name": "r²SCAN, from the stresses under small strains with the atoms relaxed, at 0 K", "program": "dft", "known_error": "In our tests of r²SCAN on semiconductors and insulators without moments, the bulk modulus was typically 6% from the measured one (167 crystals), and the shear modulus 4%, mostly too high (57)."}, "notes": ["The remaining notes are on the crystal's structure and ground state.", "The gap in r²SCAN is typically 20 to 30% too narrow, by our tests."], "caution": "Some of these results are doubtful; see the notes after them.", "values": {"bulk_modulus_GPa": null, "shear_modulus_GPa": null, "young_modulus_GPa": null, "poisson_ratio": null, "elastically_stable": null, "elastic_constants_GPa": null, "density_g_per_cm3": 1.44}, "measured": ["Measured: density 1.39 g/cm³ (orthorhombic).", "Measured: density 1.39 g/cm³ (298 K)."], "structure": {"origin_choice": 2, "cell": {"a": 7.843, "b": 9.01, "c": 10.192}, "sites": [["Na", "16g", 0.125, 0.125, 0.272], ["N", "16e", 0.366, 0.125, 0.125], ["H", "32h", 0.051, 0.3399, 0.804]], "relaxed_in": "r²SCAN", "starting_structure": "a measured one, of the deuterated compound, from the Crystallography Open Database"}, "ground_state": {"method": "r²SCAN", "program": "dft", "energy_above_hull_meV_per_atom": 0, "magnetic_order": "none"}, "notes_on_the_results": {"notes": ["A strain of about 1% moves atoms by up to 0.18 Å, too far for the stresses to be taken as linear in it, so there are no reliable elastic constants. The crystal is very soft along that motion, or unstable. Atoms of the site H move furthest, one of them roughly along [1−1−1], under the strain ε₂ = −1%, ε₅ = +1.5% (x along a and y in the plane of a and b).", "A linear fit to the stresses all the same gives, in GPa, C₁₁ = 14.0, C₁₂ = 9.8, C₁₃ = 3.2, C₂₂ = 58.2, C₂₃ = 21.2, C₃₃ = 20.0, C₄₄ = 7.8, C₅₅ = −5.1, C₆₆ = 9.5 (atoms relaxed under strains of about 1%, x along a and y in the plane of a and b). By those the crystal would be mechanically unstable. These numbers may be far off, and don't count as results."]}, "run_times": {"this_property": ["r²SCAN relaxation in a fixed cell for the elastic constants, 6 runs (16 atoms, 5×5×5 k-mesh): from 10 s (9 steps) to 17 s (7 steps) on 16 vCPUs (AMD EPYC), summing to 78 s."]}}